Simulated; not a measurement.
{"formula": "Mg2Ga9Sn", "space_group": "P4/mmm", "property": "plasma frequency and Fermi velocity", "method": {"name": "r²SCAN", "program": "The DFT code and BoltzTraP2 26.3.1", "known_error": "In our tests on 28 metals, its plasma frequencies missed the measured ones by 13% in the median and were mostly too high, most of all in the magnets Fe and FeSn, at 1.7 and 2.6 times the measured."}, "notes": ["BoltzTraP2 interpolated the bands from 4140 irreducible k-points. The sums over the Fermi surface are at 300 K, without spin–orbit coupling. The plasma frequency is Drude's, unscreened. All electrons are taken to have one mean free path λ, which isn't calculated. Correlations that make electrons heavier are left out.", "The remaining notes are on the crystal's structure and ground state.", "r²SCAN puts grey tin, the reference for Sn, about 0.1 eV per atom too far below white tin, the metal (against the real difference in Mehl et al., arXiv:2010.07168). So a metal's formation energy can be about 0.1 eV too high for each Sn atom, as our fit to measured intermetallics also finds, with a wide scatter. That changes its energy above the hull only where elemental Sn is a competing phase."], "structure": {"cell": {"a": 4.183, "c": 12.85}, "sites": [["Mg", "2g", 0, 0, 0.3422], ["Ga", "1c", 0.5, 0.5, 0], ["Ga", "2e", 0, 0.5, 0.5], ["Ga", "2h", 0.5, 0.5, 0.3397], ["Ga", "4i", 0, 0.5, 0.1801], ["Sn", "1a", 0, 0, 0]], "relaxed_in": "r²SCAN", "starting_structure": "a calculated one from the Alexandria database"}, "values": {"plasma_frequency_eV": 8.31, "rms_fermi_velocity_1e5_m_per_s": 11.6, "resistivity_times_mean_free_path_1e-16_ohm_m2": 8.71, "lowest_plasma_frequency_eV": 7.74, "highest_plasma_frequency_eV": 8.58, "resistivity_times_mean_free_path_along_best_axis_1e-16_ohm_m2": 8.24, "resistivity_times_mean_free_path_along_worst_axis_1e-16_ohm_m2": 9.83}, "ground_state": {"method": "r²SCAN", "program": "dft", "energy_above_hull_meV_per_atom": 126, "magnetic_order": "none"}, "notes_on_the_results": {"notes": ["The plasma frequency is 8.58 eV in the ab plane and 7.74 along c, with a root mean square of 8.31. On their own k-mesh, these sums have 0.37 states per eV and atom at the Fermi level.", "The resistivity times λ is 8.24 × 10⁻¹⁶ Ω m² in the ab plane and 9.83 along c, with a harmonic mean of 8.71."]}, "run_times": {"this_property": ["r²SCAN single point with band energies (12 atoms, 196 k-points, bands at 45 k-points): 15 s on 4 vCPUs (AMD EPYC).", "r²SCAN single point with band energies, 12 runs (12 atoms, 196 k-points): from 11 s (bands at 105 k-points) to 68 s (bands at 1,380 k-points) on 16 vCPUs, summing to 5.6 min.", "BoltzTraP2, band interpolation and Boltzmann transport, 5 runs (12 atoms): from 20 s (9 bands, 105 irreducible k-points) to 46 s (11 bands, 1,496 irreducible k-points) on 4 vCPUs (AMD EPYC), summing to 2.6 min.", "BoltzTraP2, band interpolation and Boltzmann transport (12 atoms, 11 bands, 4,140 irreducible k-points): 94 s on 32 vCPUs (AMD EPYC).", "Together these used 2.5 vCPU-hours."]}}